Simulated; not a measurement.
{"formula": "SiC", "space_group": "F-43m", "property": "a dopant's or impurity's charge states, levels and formation energy", "of": {"defect": "Ba on C's site"}, "series": ["Guests on C's site in SiC (F-43m)", "Ba on C's site in different crystals"], "results": {"r²SCAN": {"method": {"name": "r²SCAN supercell at one k-point, searched from several starting structures in PBEsol, corrected for its size, and set against HSE06's band edges, with the energies of the states that are stable or nearly so from a larger supercell of 144 atoms", "program": "VASP 6.6.1 for the supercells and the alignment of the band edges, and our DFT code for the host's permittivities, gap in HSE06 and competing phases, with our own scripts for the search, the relaxations and the size correction", "known_error": "As it's run here, against 16 measured levels of s and p elements on a site (12 in Si or Ge), this method was 0.09 eV off on average, or 7% of the gap (34% at worst), where guessing mid-gap is 31% off. That passed our mark. It gave no value for 2 more. The tests of the method as it's run here weren't blind: the calculation, and our rules for which values count, were refined after results on those cases had been seen, though nothing was fitted to them. Formation energies were checked only for 8 interstitial 3d metals in Si, and were 0.43 eV (16%) from measured ones on average, and mostly too low.", "formation_energies": "They are VASP's, all lowered by 0.07 eV, which is our DFT code's difference from it on single points at a charge of +2, each with its own elements. That is because VASP's PAW files here are lighter."}, "values": {"host_band_gap_in_HSE06_eV": 2.23, "stable_charges": [4, 3, 2, 1, 0], "further_charges_may_be_stable": true, "transition_levels": [{"charges": "+4/+3", "above_valence_band_eV": 0.79, "below_conduction_band_eV": 1.44}, {"charges": "+3/+2", "above_valence_band_eV": 1.11, "below_conduction_band_eV": 1.12}, {"charges": "+2/+1", "above_valence_band_eV": 1.71, "below_conduction_band_eV": 0.52}, {"charges": "+1/0", "above_valence_band_eV": null, "below_conduction_band_eV": null}], "formation_energy_with_fermi_level_at_valence_band_top_eV": {"+4": 7.16, "+3": 7.95, "+2": 9.05, "+1": 10.76, "0": null}, "formation_energy_with_fermi_level_in_mid_gap_eV": 11.28, "growth_for_these_energies": {"favours_the_defect": "most", "chemical_potentials_from_elements_at_0_K_eV": {"Ba": -0.74, "C": -0.28}, "in_equilibrium_with": ["solid BaSi from the Materials Project"]}, "unpaired_electrons": {"+4": 0, "+3": 1, "+2": 2, "+1": 1}, "capture_of_a_carrier": {"charge_before": 3, "captures": "electron", "zero_phonon_line_eV": 1.12, "relaxation_energy_eV": 0.15, "mean_phonon_energy_meV": null, "huang_rhys_factor": null, "classical_barrier_to_nonradiative_capture_eV": null, "emission_peak_if_radiative_eV": 0.97, "emission_width_at_300_K_eV": 0.21}}, "bader_charges": {"method": "Bader's partition of r²SCAN's density in our DFT code, on VASP's structures and spins, in units of e. They are usually much smaller than formal charges.", "by_the_cell's_charge": {"+4": {"guest": 1.33, "atom_that_it_replaces": -2.89, "nearest_neighbours": [{"element": "Si", "count": 4, "mean_charge": 2.6, "in_the_perfect_crystal": 2.89}, {"element": "C", "count": 12, "mean_charge": -2.9, "in_the_perfect_crystal": -2.89}]}, "+3": {"guest": 1.31, "atom_that_it_replaces": -2.89, "nearest_neighbours": [{"element": "Si", "count": 4, "mean_charge": 2.48, "in_the_perfect_crystal": 2.89}, {"element": "C", "count": 12, "mean_charge": -2.92, "in_the_perfect_crystal": -2.89}]}, "+2": {"guest": 1.29, "atom_that_it_replaces": -2.89, "nearest_neighbours": [{"element": "Si", "count": 4, "mean_charge": 2.35, "in_the_perfect_crystal": 2.89}, {"element": "C", "count": 12, "mean_charge": -2.93, "in_the_perfect_crystal": -2.89}]}, "+1": {"guest": 1.27, "atom_that_it_replaces": -2.89, "nearest_neighbours": [{"element": "Si", "count": 4, "mean_charge": 2.22, "in_the_perfect_crystal": 2.89}, {"element": "C", "count": 12, "mean_charge": -2.94, "in_the_perfect_crystal": -2.89}]}}}, "second_code": {"method": "Our DFT code repeated the stable states in r²SCAN as single points on VASP's structures and spins, with its own PAW files and its own energies of the elements. It then searched each for a lower electronic state, with the spin free and the atoms held. The structures, the band edges, any change in a larger supercell and any hydrogen-like estimate are taken from the first calculation, so those aren't checked.", "levels_above_valence_band": {"(+4/+3)": {"VASP_eV": 0.79, "dft_eV": 0.83}, "(+3/+2)": {"VASP_eV": 1.11, "dft_eV": 1.14, "difference_as_percent_of_the_gap": 1.3}, "(+2/+1)": {"VASP_eV": 1.71, "dft_eV": 1.72, "difference_as_percent_of_the_gap": 0.5}}, "formation_energy_from_the_elements_in_mid_gap": {"VASP_eV": 10.9, "dft_eV": 10.83, "difference_as_percent": -0.6}, "search_by_charge": {"+4": "It found no state more than 0.05 eV lower.", "+3": "It found no state more than 0.05 eV lower.", "+2": "It found no state more than 0.05 eV lower.", "+1": "It found no state more than 0.05 eV lower."}}, "g0w0": {"method": "Our DFT code ran G₀W₀ from r²SCAN, without spin–orbit coupling, on the host's own cell, with a k-mesh of 6×6×6, and on the defect's closed shells, with the supercell's 72 sites and one k-point. A closed shell's quasiparticle gives the level with the atoms held, and our own code corrects that for the cell's size, taking its charge as a point. VASP's energy of the relaxation that follows is added where an electron leaves, and subtracted where one arrives. A level that takes several electrons at once is the mean of its steps. These levels weren't converged in the cell's size or checked against measurements, and a d or f level can depend strongly on the functional from which G₀W₀ starts.", "host's_gap_eV": 2.59, "levels": {"(+4/+3)": {"r²SCAN's_level_as_percent_of_HSE06's_gap": 36, "G₀W₀'s_level_above_its_valence_band_eV": 0.72, "as_percent_of_its_gap": 28, "steps": [{"from_charge": 4, "to_charge": 3, "G₀W₀'s_level_with_the_atoms_held_eV": 0.99, "r²SCAN's_relaxation_energy_eV": 0.17, "change_in_a_larger_supercell_eV": -0.09}]}}}}, "HSE06": {"method": {"name": "HSE06 supercell at one k-point, with the atoms relaxed from where r²SCAN left them after a search in PBEsol, and corrected for its size, with r²SCAN's changes of energy in a larger supercell of 144 atoms", "program": "Our DFT code, after the semilocal runs in VASP 6.6.1, with our own scripts for the search, the relaxations and the size correction", "known_error": "As it's run here, against 18 measured levels of s and p elements on a site (13 in Si or Ge), this method was 0.08 eV off on average, or 9% of the gap (36% at worst), and mostly too high, where guessing mid-gap is 32% off. That passed our mark. The tests of the method as it's run here weren't blind: the calculation, and our rules for which values count, were refined after results on those cases had been seen, though nothing was fitted to them."}, "values": {"host_band_gap_eV": 2.23, "stable_charges": [4, 3, 2, 1, 0], "further_charges_may_be_stable": true, "transition_levels": [{"charges": "+4/+3", "above_valence_band_eV": 0.82, "below_conduction_band_eV": 1.41}, {"charges": "+3/+2", "above_valence_band_eV": 1.09, "below_conduction_band_eV": 1.14}, {"charges": "+2/+1", "above_valence_band_eV": 1.65, "below_conduction_band_eV": 0.58, "doubt": "One of its states may have a widely spread carrier, so it is less sure"}, {"charges": "+1/0", "above_valence_band_eV": null, "below_conduction_band_eV": null}], "capture_of_a_carrier": {"charge_before": 3, "captures": "electron", "zero_phonon_line_eV": 1.14, "relaxation_energy_eV": 0.19, "mean_phonon_energy_meV": 81, "huang_rhys_factor": 2.3, "classical_barrier_to_nonradiative_capture_eV": 1.19, "emission_peak_if_radiative_eV": 0.95, "emission_width_at_300_K_eV": 0.31}}}, "DD-RSH-CAM": {"method": {"name": "DD-RSH-CAM supercell at one k-point, with the atoms relaxed from where r²SCAN left them after a search in PBEsol, and corrected for its size, with r²SCAN's changes of energy in a larger supercell of 144 atoms", "program": "Our DFT code, after the semilocal runs in VASP 6.6.1, with our own scripts for the search, the relaxations and the size correction", "known_error": "As it's run here, against 16 measured levels of s and p elements on a site (13 in Si or Ge), this method was 0.10 eV off on average, or 10% of the gap (42% at worst), and mostly too high, where guessing mid-gap is 31% off. That passed our mark. It gave no value for 2 more. The tests of the method as it's run here weren't blind: the calculation, and our rules for which values count, were refined after results on those cases had been seen, though nothing was fitted to them."}, "values": {"stable_charges": null, "transition_levels": null}}}, "formation_energy_from_the_elements_in_mid_gap": {"about": "The guest comes from its element at 0 K, and any atom that it replaces returns to its own, so no compound limits their chemical potentials. The Fermi level is in the middle of HSE06's gap, and each method has its own lowest charge there. The elements have r²SCAN's structures and magnetic orders in each method, but for weak moments and moves worth under 0.05 eV, and any change that r²SCAN found in a larger supercell is added in each. Unless it's noted otherwise, the r²SCAN and rev-vdW-DF2 values are VASP's, shifted by our DFT code's difference from it on single points in r²SCAN. The HSE06 value comes from the same code and supercells as its levels, with no dispersion forces. The rev-vdW-DF2 value comes from single points in VASP on r²SCAN's structures and spins, at each charge within 0.5 eV of the lowest in r²SCAN. HSE06's and rev-vdW-DF2's formation energies haven't been checked against measurements. The charge in mid-gap is +2 in r²SCAN, +2 in HSE06, +3 in rev-vdW-DF2.", "r²SCAN": {"program": "VASP, shifted towards our DFT code", "charge": 2, "energy_eV": 10.83}, "HSE06": {"program": "our DFT code", "charge": 2, "energy_eV": 11.13, "by_charge_with_fermi_level_at_valence_band_top_eV": {"+4": 7.0, "+3": 7.82, "+2": 8.91, "+1": 10.56}}, "rev-vdW-DF2": {"program": "VASP, shifted towards our DFT code", "charge": 3, "energy_eV": 10.51}, "agreement": {"on_the_sign": "they agree", "spread_eV": 0.62, "spread_as_percent_of_the_mean_size": 6}}, "explaining_quantities": {"about": "These are for the first supercell, and the charges that came out stable, except those whose energy is only an estimate. Each functional relaxes from the last one's structure, and stops once it's predicted to gain under 8 meV more (16 in r²SCAN, after its first step), so distances may be a few hundredths of an Å off its own minimum, or still the last one's. One k-point can split bonds that should be equal, by as much as 6% for a soft centre in a narrow gap, and so a splitting of that size doesn't show a real distortion. A guest's move off its site may be false too. Orbitals are Kohn–Sham ones at the supercell's one k-point, which misses the band edges, and count from that functional's own valence-band top with no correction for the cell's charge, so they aren't transition levels. The nearest atoms needn't all be bonded.", "host_band_edges_on_r²SCAN's_structure_with_the_mean_potentials_aligned": {"r²SCAN": {"valence_band_top_eV": 0.0, "conduction_band_bottom_eV": 1.72}, "HSE06": {"valence_band_top_eV": -0.49, "conduction_band_bottom_eV": 1.74}}, "host_static_permittivity_in_r²SCAN_principal_values": [9.9, 9.9, 9.9], "r²SCAN": {"moments_and_shares": "within VASP's atomic spheres", "nearest_atoms_of_the_replaced_atom_Å": {"Si": [1.89, 1.89, 1.89, 1.89]}, "by_charge": {"+4": {"nearest_atoms_Å": {"Si": [2.72, 2.74, 2.74, 2.75], "C": [3.04, 3.05, 3.06, 3.09, 3.1, 3.1, 3.1, 3.11]}, "guest_off_its_site_Å": 0.08, "largest_move_of_a_host_atom_Å": 0.92, "the_cell's_moment_μB": 0, "highest_filled_orbital": {"eV": 0.53, "percent_on_the_guest": 1}, "lowest_empty_orbital": {"eV": 1.67, "percent_on_the_guest": 4}}, "+3": {"nearest_atoms_Å": {"Si": [2.74, 2.76, 2.77, 2.77], "C": [3.06, 3.06, 3.07, 3.09, 3.1, 3.1, 3.1, 3.12]}, "guest_off_its_site_Å": 0.07, "largest_move_of_a_host_atom_Å": 0.92, "the_cell's_moment_μB": 1, "moment_on_the_guest_μB": 0.01, "highest_filled_orbital": {"eV": 1.35, "percent_on_the_guest": 3}, "lowest_empty_orbital": {"eV": 1.76, "percent_on_the_guest": 4}}, "+2": {"nearest_atoms_Å": {"Si": [2.75, 2.77, 2.78, 2.78], "C": [3.06, 3.08, 3.08, 3.09, 3.09, 3.11, 3.11, 3.12]}, "guest_off_its_site_Å": 0.06, "largest_move_of_a_host_atom_Å": 0.92, "the_cell's_moment_μB": 2, "moment_on_the_guest_μB": 0.02, "highest_filled_orbital": {"eV": 1.4, "percent_on_the_guest": 3}, "lowest_empty_orbital": {"eV": 2.07, "percent_on_the_guest": 5}}, "+1": {"nearest_atoms_Å": {"Si": [2.78, 2.78, 2.78, 2.8], "C": [3.08, 3.08, 3.08, 3.11, 3.11, 3.11, 3.11, 3.11]}, "guest_off_its_site_Å": 0.04, "largest_move_of_a_host_atom_Å": 0.94, "the_cell's_moment_μB": 1, "moment_on_the_guest_μB": 0.01, "highest_filled_orbital": {"eV": 1.68, "percent_on_the_guest": 3}, "lowest_empty_orbital": {"eV": 2.3, "percent_on_the_guest": 5}}}}, "HSE06": {"moments_and_shares": "Hirshfeld's and Voronoi's, in our DFT code", "nearest_atoms_of_the_replaced_atom_Å": {"Si": [1.89, 1.89, 1.89, 1.89]}, "by_charge": {"+4": {"nearest_atoms_Å": {"Si": [2.71, 2.73, 2.73, 2.74], "C": [3.04, 3.05, 3.05, 3.09, 3.1, 3.1, 3.1, 3.11]}, "guest_off_its_site_Å": 0.09, "largest_move_of_a_host_atom_Å": 0.91, "the_cell's_moment_μB": 0, "highest_filled_orbital": {"eV": 0.93, "percent_on_the_guest": 1}, "lowest_empty_orbital": {"eV": 2.35, "percent_on_the_guest": 4}}, "+3": {"nearest_atoms_Å": {"Si": [2.72, 2.75, 2.75, 2.75], "C": [3.05, 3.06, 3.07, 3.09, 3.09, 3.1, 3.1, 3.12]}, "guest_off_its_site_Å": 0.07, "largest_move_of_a_host_atom_Å": 0.91, "the_cell's_moment_μB": 1, "moment_on_the_guest_μB": 0.04, "highest_filled_orbital": {"eV": 1.73, "percent_on_the_guest": 3}, "lowest_empty_orbital": {"eV": 2.4, "percent_on_the_guest": 4}}, "+2": {"nearest_atoms_Å": {"Si": [2.74, 2.76, 2.76, 2.77], "C": [3.06, 3.08, 3.08, 3.09, 3.09, 3.1, 3.11, 3.12]}, "guest_off_its_site_Å": 0.06, "largest_move_of_a_host_atom_Å": 0.9, "the_cell's_moment_μB": 2, "moment_on_the_guest_μB": 0.08, "highest_filled_orbital": {"eV": 1.7, "percent_on_the_guest": 3}, "lowest_empty_orbital": {"eV": 2.64, "percent_on_the_guest": 4}}, "+1": {"nearest_atoms_Å": {"Si": [2.76, 2.76, 2.77, 2.78], "C": [3.08, 3.09, 3.1, 3.1, 3.11, 3.11, 3.11, 3.11]}, "guest_off_its_site_Å": 0.03, "largest_move_of_a_host_atom_Å": 0.91, "the_cell's_moment_μB": 1, "moment_on_the_guest_μB": 0.04, "highest_filled_orbital": {"eV": 1.98, "percent_on_the_guest": 3}, "lowest_empty_orbital": {"eV": 2.85, "percent_on_the_guest": 5}}}}, "DD-RSH-CAM": {"moments_and_shares": "Hirshfeld's and Voronoi's, in our DFT code", "nearest_atoms_of_the_replaced_atom_Å": {"Si": [1.89, 1.89, 1.89, 1.89]}, "by_charge": {"+4": {"is_settled": false, "nearest_atoms_Å": {"Si": [2.71, 2.73, 2.73, 2.74], "C": [3.04, 3.05, 3.05, 3.09, 3.1, 3.1, 3.1, 3.11]}, "guest_off_its_site_Å": 0.09, "largest_move_of_a_host_atom_Å": 0.9, "the_cell's_moment_μB": 0, "highest_filled_orbital": {"eV": 0.88, "percent_on_the_guest": 1}, "lowest_empty_orbital": {"eV": 2.62, "percent_on_the_guest": 4}}, "+3": {"is_settled": false, "nearest_atoms_Å": {"Si": [2.72, 2.75, 2.75, 2.75], "C": [3.05, 3.06, 3.07, 3.09, 3.09, 3.1, 3.1, 3.12]}, "guest_off_its_site_Å": 0.07, "largest_move_of_a_host_atom_Å": 0.91, "the_cell's_moment_μB": 1, "moment_on_the_guest_μB": 0.04, "highest_filled_orbital": {"eV": 1.72, "percent_on_the_guest": 3}, "lowest_empty_orbital": {"eV": 2.68, "percent_on_the_guest": 4}}, "+2": {"is_settled": false, "nearest_atoms_Å": {"Si": [2.74, 2.76, 2.76, 2.77], "C": [3.06, 3.08, 3.08, 3.09, 3.09, 3.1, 3.11, 3.12]}, "guest_off_its_site_Å": 0.06, "largest_move_of_a_host_atom_Å": 0.9, "the_cell's_moment_μB": 2, "moment_on_the_guest_μB": 0.07, "highest_filled_orbital": {"eV": 1.71, "percent_on_the_guest": 3}, "lowest_empty_orbital": {"eV": 2.9, "percent_on_the_guest": 4}}, "+1": {"is_settled": false, "nearest_atoms_Å": {"Si": [2.76, 2.76, 2.77, 2.79], "C": [3.08, 3.08, 3.09, 3.1, 3.11, 3.11, 3.11, 3.12]}, "guest_off_its_site_Å": 0.03, "largest_move_of_a_host_atom_Å": 0.92, "the_cell's_moment_μB": 1, "moment_on_the_guest_μB": 0.04, "highest_filled_orbital": {"eV": 1.97, "percent_on_the_guest": 3}, "lowest_empty_orbital": {"eV": 3.1, "percent_on_the_guest": 5}}, "0": {"is_settled": false, "nearest_atoms_Å": {"Si": [2.76, 2.77, 2.78, 2.83], "C": [3.04, 3.05, 3.05, 3.1, 3.11, 3.11, 3.13, 3.13]}, "guest_off_its_site_Å": 0.07, "largest_move_of_a_host_atom_Å": 0.93, "the_cell's_moment_μB": 0, "highest_filled_orbital": {"eV": 2.05, "percent_on_the_guest": 3}, "lowest_empty_orbital": {"eV": 3.16, "percent_on_the_guest": 6}}}}}, "structure": {"host": {"relaxed_in": "r²SCAN", "relaxed_by": "our DFT code", "cell": {"a": 4.357}, "sites": [["Si", "4a", 0, 0, 0], ["C", "4c", 0.25, 0.25, 0.25]], "starting_structure": "a measured one from the Crystallography Open Database"}, "defect_in_r²SCAN": {"supercell_vectors_Å": [[0.0, -4.357, 8.713], [8.713, 0.0, 4.357], [-4.357, 8.713, 0.0]], "the_16_nearest_atoms_from_the_guest_by_charge_Å": {"+4": [["Si", 1.56, -1.57, 1.58], ["Si", -1.63, -1.51, -1.6], ["Si", 1.51, 1.62, -1.63], ["Si", -1.61, 1.63, 1.52], ["C", 2.14, -2.16, -0.06], ["C", 2.16, 0.06, 2.16], ["C", -0.07, -2.15, 2.17], ["C", 2.14, 0.03, -2.23], ["C", -0.05, -2.16, -2.23], ["C", 2.15, 2.23, -0.04], ["C", -2.24, -2.15, -0.02], ["C", -0.03, 2.24, 2.16], ["C", -2.24, 0.05, 2.16], ["C", -0.07, 2.25, -2.24], ["C", -2.26, 0.06, -2.24], ["C", -2.26, 2.24, -0.07]], "+3": [["Si", 1.59, -1.58, 1.58], ["Si", 1.53, 1.61, -1.63], ["Si", -1.62, -1.53, -1.63], ["Si", -1.61, 1.64, 1.53], ["C", -0.05, -2.15, 2.17], ["C", 2.18, 0.06, 2.15], ["C", 2.18, -2.16, -0.06], ["C", 0.0, 2.23, 2.15], ["C", -0.01, -2.16, -2.23], ["C", -2.23, -2.16, -0.01], ["C", -2.22, 0.04, 2.17], ["C", 2.17, 0.02, -2.23], ["C", 2.18, 2.23, -0.05], ["C", -2.23, 0.08, -2.24], ["C", -2.24, 2.25, -0.07], ["C", -0.05, 2.25, -2.25]], "+2": [["Si", 1.58, -1.61, 1.58], ["Si", 1.54, 1.6, -1.65], ["Si", -1.64, 1.62, 1.54], ["Si", -1.64, -1.56, -1.62], ["C", 2.17, 0.04, 2.16], ["C", 2.16, -2.19, -0.06], ["C", -0.07, -2.18, 2.17], ["C", -0.01, 2.21, 2.16], ["C", 2.16, 2.2, -0.03], ["C", 2.16, -0.02, -2.23], ["C", -2.23, 0.0, 2.17], ["C", -0.03, -2.19, -2.23], ["C", -2.24, -2.18, 0.0], ["C", -0.08, 2.22, -2.25], ["C", -2.25, 2.23, -0.07], ["C", -2.25, 0.05, -2.24]], "+1": [["Si", -1.62, 1.62, 1.56], ["Si", 1.57, 1.6, -1.64], ["Si", 1.62, -1.61, 1.59], ["Si", -1.62, -1.58, -1.64], ["C", 2.19, 0.04, 2.16], ["C", 0.01, 2.2, 2.16], ["C", -0.04, -2.18, 2.18], ["C", 2.19, -2.2, -0.06], ["C", -2.21, 0.0, 2.18], ["C", 2.19, 2.2, -0.02], ["C", -2.22, -2.18, 0.01], ["C", 0.02, -2.18, -2.22], ["C", 2.19, -0.02, -2.23], ["C", -2.22, 0.07, -2.23], ["C", -0.05, 2.22, -2.24], ["C", -2.23, 2.23, -0.06]]}}}, "notes": {"on all the methods": ["Charges from +6 to −2 were calculated, in a supercell of 72 atoms whose images lie 9.7 Å apart. There, at one mean-value k-point, away from Γ, VASP relaxed 52 defect structures with PBEsol, and then, with r²SCAN, the best at each charge that the defect held. A relaxation stops, often at its first step in the second functional, once it is predicted to gain under 4 meV more in the first or 8 meV in the second (16 after its first step), and that gain is counted. One that runs out of steps may have up to 50 meV left. The size correction (after Kumagai and Oba) uses a static permittivity of 9.9. Of the structures in PBEsol, 20 began from random distortions, at charges of +4, +3, +2, +1 and 0. Where PBEsol left other forms near the best there, the lowest few were relaxed in r²SCAN too. Last, three in PBEsol began from the best structure of a nearby charge. That stage found no clearly lower state that is counted. Its best at +6 and +5 was so far from stable in PBEsol that it was taken no further.", "Every value leaves out spin–orbit coupling, which in r²SCAN hardly changes the host's gap.", "The host was relaxed with its symmetry kept. On a coarser k-mesh that both codes took, VASP's gap with the supercell's PAW files differs from our DFT code's in HSE06 by +0.004 eV (+0.2%), and in DD-RSH-CAM by +0.025 eV (+1.0%).", "DD-RSH-CAM's share of exact exchange comes from the electronic permittivity in r²SCAN, and wasn't made self-consistent. Fitted to the screening in the random-phase approximation on r²SCAN's bands, its inverse range is 1.45 Å⁻¹.", "The search can still miss a lower structure. In 91 settled defects of a random sample, twelve further random starting structures at each charge that they held lowered the least energy at some Fermi level by over 0.1 eV in 11, in r²SCAN's first supercell. The median of those falls was 0.4 eV (17% of the gap), and the largest 1.9 eV. Counting unstable charges too, 27 of 424 states fell by over 0.1 eV. This record's values include no such further random structures.", "To scale any error here, 0.1 eV is 4.5% of this crystal's gap in HSE06. The tests and other runs of ours that the methods' notes cite mostly used earlier builds of the programs."], "on r²SCAN": ["Aligned by the mean electrostatic potential, HSE06's valence-band top lies 0.49 eV below r²SCAN's, and its conduction-band bottom 0.01 eV above r²SCAN's, whose gap is 1.72 eV with the supercell's settings. Unless it is said below, a deep level stays put while those edges move, so its depth changes by that edge's shift.", "With r²SCAN, VASP also relaxed the states that are stable or nearly so in a larger supercell, of 144 atoms whose images lie 12.7 Å apart, and corrected them likewise. That changed their energies by +0.60 eV at +4, +0.51 eV at +3, +0.36 eV at +2, +0.16 eV at +1 and +0.12 eV at 0. The results include those changes, while the structures and the relaxation that follows a capture are the first cell's. Any other charge takes the change of the nearest one that was repeated. Counting from the valence-band top, the first cell alone gave (+4/+3) at 0.88 eV; (+3/+2) at 1.27 eV; (+2/+1) at 1.90 eV; (+1/0) not settled. A still larger cell might move (+3/+2), (+2/+1) and the formation energy by up to as much again, either way.", "The level (+1/0) isn't given: a further electron may well be held like the one before it, but this method can't show how deeply. It isn't known whether the defect can turn negative.", "At a charge of +1, with one unpaired electron and 56% of the atoms' spin on three Si, it has 4 Si at 2.78 Å and 12 C at 3.08 to 3.16 Å, where C had 4 Si at 1.89 Å and 12 C at 3.08 Å, and 4 Si atoms have moved 0.9 Å away from the defect's site. At a charge of +2, with two unpaired electrons and 48% of the atoms' spin on three Si, it has 4 Si at 2.75 to 2.78 Å and 12 C at 3.06 to 3.18 Å, where C had 4 Si at 1.89 Å and 12 C at 3.08 Å, and 4 Si atoms have moved 0.9 Å away from the defect's site. At a charge of +3, with one unpaired electron and 45% of the atoms' spin on two Si, it has 4 Si at 2.74 to 2.77 Å and 12 C at 3.06 to 3.18 Å, where C had 4 Si at 1.89 Å and 12 C at 3.08 Å, and 4 Si atoms have moved 0.8 to 0.9 Å away from the defect's site. At a charge of +4, it has 4 Si at 2.74 Å and 12 C at 3.04 to 3.18 Å, where C had 4 Si at 1.89 Å and 12 C at 3.08 Å, and 4 Si atoms have moved 0.8 to 0.9 Å away from the defect's site.", "At a charge of +3 the defect can capture an electron from the conduction-band bottom, which frees 1.12 eV. The atoms then move, by 0.5 amu^½ Å in mass-weighted distance, and give 0.15 eV to phonons, so the emission peaks at 0.97 eV. Of that relaxation, 0.08 eV is the correction for the cell's size, mostly for the ions' polarisation beyond it. The motion and its forces are only those within the cell. They relax too little within the cell for the phonons' energy to be told from noise, but by a classical estimate the band is 0.21 eV wide at half its height at 300 K. As it came, that energy is 83 meV, for a Huang–Rhys factor of 1.8, which is only for information. The two states' parabolas cross 1.6 eV up, which is the classical barrier to capture without light. Any error in HSE06's gap passes into these energies. With so little relaxation the barrier can't be told from noise either. In our tests of an earlier version of this method in GaN, emission peaks were 0.15 to 0.9 eV too low, or 4 to 26% of its gap.", "These further numbers aren't settled. By r²SCAN's own states, at +4, +3, +2, +1, 0, −1 and −2, (+1/0) lies 0.12 eV inside the conduction band. A carrier in a wide orbital is counted from its band edge there, and moves with it from r²SCAN to HSE06. The energy of so spread an electron depends on the cell. At its one k-point, the perfect crystal's lowest empty level lies 0.70 eV above the conduction-band bottom.", "These numbers aren't settled, and are only for information. With the Fermi level at the valence-band top, the formation energy came out at 12.95 eV or less at a charge of 0. A bound isn't a run's energy, but that of the next charge with a weakly bound carrier added.", "With the Fermi level at the valence-band top, the formation energy is 16.52 eV at a charge of −1 and 19.84 eV at −2. By these runs those charges are never stable, and in a larger cell the defect may not keep them.", "The supercell's shape and volume were held, and the strain around this Ba reaches its images, so the formation energies may be too high or too low.", "The size correction reaches 4.3 eV in the first supercell, so the energy at a charge of +4 and +3 is less sure.", "The chemical potentials rest on energies at 0 K in r²SCAN, by our DFT code, of the elements, the host and any competing phases, each relaxed within its symmetry and searched for lower magnetic states in small cells. Those phases were picked from lists of known and predicted crystals by earlier calculations and learned potentials' estimates, so one may have been missed. Unmeasured cells that seem to be only the host with a little of the guest weren't counted.", "The formation energy depends only on the difference between the two chemical potentials, and other pairs may give the same.", "Only the nearest neighbours are listed, so longer bonds may be left out."], "on HSE06": ["Our DFT code then relaxed the perfect cell and seven of the defect's structures in HSE06, on the same lattice. The perfect cell's atoms hardly moved. The valence-band top is the perfect cell's highest level, moved by HSE06's step from its k-point to the true top, and the gap of 2.2 eV is HSE06's by our DFT code.", "At each structure's end our DFT code searched for a lower electronic state, with the net spin free. The atoms were held in that search, so it can miss a state that is lower only once they have moved. For the states that count it found none more than 0.03 eV lower.", "With r²SCAN, VASP also relaxed the states that are stable or nearly so in a larger supercell, of 144 atoms whose images lie 12.7 Å apart, and corrected them likewise. That changed their energies by +0.60 eV at +4, +0.51 eV at +3, +0.36 eV at +2, +0.16 eV at +1 and +0.12 eV at 0. HSE06 wasn't run in that cell, and its energies at those charges are given the same changes. A still larger cell might move a level by up to as much again, either way. Any other charge takes the change of the nearest one that was repeated.", "As the Fermi level rises through the gap, the defect's charge goes from +4 to +3, then +2, then +1, then 0. (+4/+3) lies 0.82 eV above the valence-band top and 1.41 eV below the conduction-band bottom. (+3/+2) lies 1.09 eV above the valence-band top and 1.14 eV below the conduction-band bottom. (+2/+1) lies 1.65 eV above the valence-band top and 0.58 eV below the conduction-band bottom. (+1/0) isn't settled: at a charge of 0, a further electron may well be held like the one before it, but this method can't show by how much. It isn't known whether the defect can turn negative.", "Counting from the valence-band top, the study from r²SCAN's energies, in the same gap, has (+4/+3) at 0.79 eV; (+3/+2) at 1.11 eV; (+2/+1) at 1.71 eV; (+1/0) not settled.", "At a charge of +1, with one unpaired electron and 38% of the atoms' spin on three Si, it has 4 Si at 2.77 Å and 12 C at 3.08 to 3.16 Å, where C had 4 Si at 1.89 Å and 12 C at 3.08 Å, and 4 Si atoms have moved 0.9 Å away from the defect's site. At a charge of +2, with two unpaired electrons and 31% of the atoms' spin on three Si, it has 4 Si at 2.74 to 2.77 Å and 12 C at 3.06 to 3.18 Å, where C had 4 Si at 1.89 Å and 12 C at 3.08 Å, and 4 Si atoms have moved 0.8 to 0.9 Å away from the defect's site. At a charge of +3, with one unpaired electron, it has 4 Si at 2.72 to 2.75 Å and 12 C at 3.05 to 3.19 Å, where C had 4 Si at 1.89 Å and 12 C at 3.08 Å, and 4 Si atoms have moved 0.8 to 0.9 Å away from the defect's site. At a charge of +4, it has 4 Si at 2.71 to 2.74 Å and 12 C at 3.04 to 3.19 Å, where C had 4 Si at 1.89 Å and 12 C at 3.08 Å, and 4 Si atoms have moved 0.8 to 0.9 Å away from the defect's site.", "The defect's own relaxation in HSE06 gained 0.03 eV at +4, 0.03 eV at +3, 0.03 eV at +2, 0.03 eV at +1, 0.04 eV at 0, 0.02 eV at −1 and 0.02 eV at −2. At a charge of +1 a carrier has a wide orbital, which in so small a cell gains up to 0.18 eV too much by exchange with itself, so it may be bound that much less.", "At a charge of +3 the defect can capture an electron from the conduction-band bottom, which frees 1.14 eV. The atoms then move, by 0.7 amu^½ Å in mass-weighted distance, and give 0.19 eV to phonons, so the emission peaks at 0.95 eV. Of that relaxation, 0.07 eV is the correction for the cell's size, mostly for the ions' polarisation beyond it. The motion and its forces are only those within the cell. By the forces that set off that motion, the phonons' mean energy is 81 meV, and so the Huang–Rhys factor is 2.3. That makes the band 0.29 eV wide at half its height in the cold, and 0.31 eV at 300 K. The two states' parabolas cross 1.2 eV up, which is the classical barrier to capture without light. Any error in HSE06's gap passes into these energies. Stiff modes rule the phonons' mean energy, so the Huang–Rhys factor is a lower bound. This hybrid's light, as it's calculated here, wasn't checked against measurement.", "These further numbers aren't settled. By HSE06's own states, at +4, +3, +2, +1, 0, −1 and −2, (+1/0) lies 0.02 eV inside the conduction band. The energy of so spread an electron depends on the cell. At its one k-point, the perfect crystal's lowest empty level lies 0.73 eV above the conduction-band bottom, and the electron gains up to 0.18 eV by exchange with itself.", "Only the nearest neighbours are listed, so longer bonds may be left out."], "on DD-RSH-CAM": ["Our DFT code then relaxed the perfect cell and seven of the defect's structures in DD-RSH-CAM, on the same lattice. The perfect cell's atoms hardly moved. The valence-band top is the perfect cell's highest level, moved by DD-RSH-CAM's step from its k-point to the true top, and the gap of 2.4 eV is DD-RSH-CAM's by our DFT code. DD-RSH-CAM's share of exact exchange falls from 100% at short range to 15% at long range, which is the inverse of the crystal's electronic permittivity, and is half way between at 0.3 Å.", "At each structure's end our DFT code searched for a lower electronic state, with the net spin free. The atoms were held in that search, so it can miss a state that is lower only once they have moved. For the states that count it found none more than 0.03 eV lower.", "With r²SCAN, VASP also relaxed the states that are stable or nearly so in a larger supercell, of 144 atoms whose images lie 12.7 Å apart, and corrected them likewise. That changed their energies by +0.60 eV at +4, +0.51 eV at +3, +0.36 eV at +2, +0.16 eV at +1 and +0.12 eV at 0. DD-RSH-CAM wasn't run in that cell, and its energies at those charges are given the same changes. A still larger cell might move a level by up to as much again, either way. Any other charge takes the change of the nearest one that was repeated.", "Its levels in DD-RSH-CAM aren't settled, since at a charge of +1 and 0 a carrier has a wide orbital, which in so small a cell gains up to 0.3 eV too much by exchange with itself.", "Counting from the valence-band top, the study from r²SCAN's energies, in HSE06's gap of 2.2 eV, has (+4/+3) at 0.79 eV; (+3/+2) at 1.11 eV; (+2/+1) at 1.71 eV; (+1/0) not settled. That puts (+4/+3) 1.44 eV, (+3/+2) 1.12 eV and (+2/+1) 0.52 eV below HSE06's conduction-band bottom.", "These further numbers aren't settled. By DD-RSH-CAM's own states, at +4, +3, +2, +1, 0, −1 and −2, (+4/+3) lies 0.95 eV above the valence-band top, (+3/+2) lies 1.20 eV below the conduction-band bottom, (+2/+1) lies 0.67 eV below the conduction-band bottom and (+1/0) lies 0.07 eV below the conduction-band bottom. The energy of so spread an electron depends on the cell. At its one k-point, the perfect crystal's lowest empty level lies 0.74 eV above the conduction-band bottom, and the electron gains up to 0.31 eV by exchange with itself."]}, "run_times": ["HSE06 single point, with a search for lower states, in our DFT code (72 atoms): 85 s on 8 vCPUs (AMD EPYC).", "HSE06 relaxation, with a search for lower states, in our DFT code (72 atoms): 34 s on 8 vCPUs (AMD EPYC).", "HSE06 band edges of the host in our DFT code (2 atoms): 5 s on 16 vCPUs (AMD EPYC).", "HSE06 relaxation, with a search for lower states, in our DFT code, 7 runs (72 atoms): 12 to 31 s each on one H200.", "DD-RSH-CAM single point, with a search for lower states, in our DFT code (72 atoms): 107 s on 8 vCPUs (AMD EPYC).", "DD-RSH-CAM relaxation, with a search for lower states, in our DFT code (72 atoms): 48 s on 8 vCPUs (AMD EPYC).", "DD-RSH-CAM band edges of the host in our DFT code (2 atoms): 7 s on 16 vCPUs (AMD EPYC).", "DD-RSH-CAM relaxation, with a search for lower states, in our DFT code, 7 runs (72 atoms): 18 to 41 s each on one H200.", "HSE06 single point, with a search for lower states, in our DFT code (72 atoms): 19 s on one H200.", "HSE06 single point of a reference in our DFT code, 2 runs (1 to 4 atoms): 16 to 29 s each on 8 vCPUs (AMD EPYC, Intel Xeon).", "r²SCAN single point, with a search for lower states, in our DFT code, 5 runs (72 atoms): 36 to 121 s each on 8 vCPUs (AMD EPYC, Intel Xeon).", "r²SCAN single point of a reference in our DFT code, 2 runs (1 to 4 atoms): 4 to 6 s each on 8 vCPUs (AMD EPYC, Intel Xeon).", "G₀W₀ of the host in our DFT code (2 atoms): 5 s on 16 vCPUs (AMD EPYC).", "G₀W₀ of a doped supercell in our DFT code (72 atoms): 74 s on 16 vCPUs (Intel Xeon)."]}